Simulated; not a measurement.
{"formula": "TlMnPuBr6", "space_group": "P-31c", "property": "Bader charges", "method": {"name": "r²SCAN+U (U = 1.7 eV on Mn and 1 eV on Pu), with Bader's analysis of the density", "program": "our DFT code", "known_error": "In our tests on over 100 crystals, our DFT code's and VASP's mean charges of an element differed by 0.01 e in the median, and by about 0.3 e at most, in perchlorates, where our DFT code's match a calculation with all the electrons."}, "notes": ["A Bader charge is not an oxidation state: in a salt it's usually smaller, and in an alloy it also counts how the atoms share the space.", "Our own script averages the atoms' charges, and gives any maximum of the density on a bond between two like atoms of a non-metal or metalloid to those atoms.", "The values leave out spin–orbit coupling.", "The remaining notes are on the crystal's structure and ground state.", "In our tests on five chlorides and bromides, the gap in r²SCAN with a U was up to 1.5 eV too narrow.", "With spin–orbit coupling a gap in r²SCAN+U is usually too narrow, so it needn't be nearer the real one than the gap without.", "r²SCAN+U can choose the wrong magnetic order, or give one to a crystal that really has none."], "caution": "The crystal's structure or ground state is in some doubt; see the notes after the results.", "values": {"mean_charges_e": {"Tl": 0.75, "Mn": 1.37, "Pu": 1.96, "Br": -0.68}, "mean_basin_volumes_Å3": {"Tl": 34.6, "Mn": 12.5, "Pu": 21.7, "Br": 40.9}}, "structure": {"cell": {"a": 7.262, "c": 14.254}, "sites": [["Tl", "2b", 0, 0, 0], ["Mn", "2c", "1/3", "2/3", 0.25], ["Pu", "2d", "2/3", "1/3", 0.25], ["Br", "12i", 0.0186, 0.3771, 0.1384]], "relaxed_in": "r²SCAN+U (U = 1.7 eV on Mn and 1 eV on Pu)", "starting_structure": "a calculated one from the Alexandria database"}, "ground_state": {"method": "r²SCAN+U", "program": "our DFT code", "energy_above_hull_meV_per_atom": 29, "magnetic_order": "antiferromagnetic"}, "notes_on_the_results": {"notes": ["The basins leave out 3% of the cell, where the density is under 0.001 electrons per bohr³.", "The remaining notes are on the crystal's structure and ground state.", "The ground state's moments on plutonium are the spins alone, without the orbital moments that spin–orbit coupling brings. The real moments on plutonium, and their order, may be quite different, or they may vanish.", "An order of the f orbitals strains the crystal by up to 0.2% and shifts atoms by up to 0.02 Å, which is averaged out in the structure that is given."]}, "run_times": {"this_property": ["Our DFT code, r²SCAN+U single point with Bader charges (18 atoms, 60 k-points, spin-polarised): 1.8 min on 16 vCPUs (Intel Xeon)."]}}